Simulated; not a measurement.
{"formula": "Na2VO(P2O7)", "space_group": "P4bm", "property": "magnetic ground state among collinear orders", "method": {"name": "r²SCAN+U (U = 1 eV on V)", "program": "dft", "known_error": "On oxides and halides with a U in our tests, it told rightly whether a magnet has a net moment or is an antiferromagnet in 158 of 184, missed measured ordered moments by 0.3 μB on average, and gave an order to 10 of 11 that really have none. Its competing phases and elements may have used any of our builds. Put on one zero, their energies agreed within 0.13 meV per atom in nine of ten, but about one magnetic run in fifty ended in another state."}, "notes": ["The moments are spins alone, and a site's is that within a sphere whose radius is about 0.4 of its atom's shortest bond.", "A label such as O1 counts that element's sites, in the structure's order.", "A real form can lie above another if it is made at high pressure or temperature. DFT can also misrank two forms, as r²SCAN puts rutile above anatase, and hcp Co above bcc.", "A U can give moments to a compound with one d electron that really has none, as it does the metal SrVO₃, and VO₂, whose ions really pair."], "caution": "Some of these results are doubtful; see the notes after them.", "values": {"magnetic_order": "antiferromagnetic", "kind_of_order_is_decided_in_this_method": true, "net_moment_μB_per_formula_unit": 0.0, "site_moments_μB": {"V": [0.71, -0.71], "O1": [0.11, -0.11]}, "list_of_orders": [{"order": "the ground state's order (spins opposed in none of the V–V pairs at 4.88 Å and all at 5.83 Å)", "energy_meV_per_magnetic_atom": -0.8}, {"order": "spins opposed in all of the V–V pairs at 4.88 Å and all at 5.83 Å", "energy_meV_per_magnetic_atom": -0.8}, {"order": "spins opposed in none of the V–V pairs at 4.88 Å and half at 5.83 Å", "energy_meV_per_magnetic_atom": -0.5}, {"order": "spins opposed in all of the V–V pairs at 4.88 Å and half at 5.83 Å", "energy_meV_per_magnetic_atom": -0.5}, {"order": "parallel spins", "energy_meV_per_magnetic_atom": 0}]}, "structure": {"cell": {"a": 8.251, "c": 4.88}, "sites": [["Na", "4c", 0.1744, 0.6744, 0], ["V", "2a", 0, 0, 0.4469], ["P", "4c", 0.3707, 0.8707, 0.4607], ["O", "2a", 0, 0, 0.7727], ["O", "2b", 0.5, 0, 0.3385], ["O", "4c", 0.3719, 0.8719, 0.7658], ["O", "8d", 0.0772, 0.2127, 0.3236]], "relaxed_in": "r²SCAN+U (U = 1 eV on V)", "starting_structure": "a calculated one from the Materials Project"}, "ground_state": {"method": "r²SCAN+U", "program": "dft", "energy_above_hull_meV_per_atom": 48}, "notes_on_the_results": {"notes": ["By their coarse meshes of k-points, the list's energies can be several meV off.", "The lowest orders that were compared lie within 1 meV per magnetic atom of each other, so in this method the crystal would order only below about 10 K, if at all, unless other pairs of spins couple more strongly.", "Another structure of this formula, one from the Materials Project in space group P2_1/c, lies 38 meV per atom below the crystal.", "Spins are parallel out to 4.88 Å, and opposed in all of the V–V pairs at 5.83 Å and in all at 7.61 Å. The spins form alternating (100) layers, 4.1 Å apart.", "This is the lowest state found from seven collinear starts. The list's distances and energies, per V, are from rougher runs with fewer k-points, on the structure relaxed from parallel spins. With the full k-points, and relaxed only where that promised a gain, this state lies 0.8 meV per V below parallel spins. Relaxing this order promised next to no gain, so its structure is the one to which the parallel start relaxed. The list leaves out further states, from 0.0 up.", "The electrons with a U may settle in several states, and this is the lowest that a search found in this cell."]}}